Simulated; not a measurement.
{"material": "amorphous Ge₃₂Si₂₀Sb₅Te₃₁S₁₂", "family": "chalcogenide glasses", "design": {"Ge": 32, "As": 0, "Sb": 5, "Si": 20, "Ga": 0, "chalcogens": {"Te": 72, "S": 28}}, "nominal_atomic_percent": {"Ge": 32, "Si": 20, "Sb": 5, "Te": 30.96, "S": 12.04}, "method": "A learned potential (a NEP fitted to r²SCAN-D3) cooled 16 melts of about 400 atoms from 1400 K at 0.5 K/ps in LAMMPS. The melts were cooled under 0.1 GPa, which was then released. The densities and neighbours are the potential's, at 300 K, over the 16 that stayed amorphous. The mean coordination counts an atom's neighbours, which lie within 1.18 times the sum of the covalent radii. The neighbours are counted in the same way. The rest are means over small cells, which the potential quenched faster. r²SCAN-D3 in the DFT code relaxed the atoms without spin, in a cell whose volume the potential had set, and HSE06 was run on the result. A gap lies between a cell's highest filled and lowest empty levels at Γ. The gap without tail states leaves about four orbitals per hundred atoms out of each band. The formation energy is from the elements' crystals, with no correction. The quench is many orders of magnitude faster than any real melt's, and the glass has no hydrogen or pores, so a deposited film may be denser or lighter. This composition may crystallise or unmix when it is really melted. In tests r²SCAN-D3 lowered the potential's resting cells by 20 to 75 meV/atom, so the potential's structures are approximate.", "check_against_measurements": {"summary": "This method's density was compared with 44 bulk chalcogenide glasses. It was 5% low on average and 12% low at worst, and a change between any two was off by 4.4% (root mean square). Between like glasses of one series it did no better than keeping the volume of an atom constant. The error follows the composition, for a reason that is unchecked. Ge–As–Se glasses with at most 25% Ge and at least 60% Se were 6 to 10% too light and GeS₂ 12%, while selenides with 33 to 40% Ge were within 2%, glasses with Ga within about 3%, and tellurides 0 to 5% too light. The number density is the same quantity over the known mean mass, so it has the same errors. No deposited film was compared, and nor was any gap, formation energy or coordination number.", "properties": {"density": {"bar": "met", "least_change_taken_as_resolved": "13%"}, "number density": {"bar": "met", "least_change_taken_as_resolved": "13%"}}}, "density_g_per_cm3": {"mean": 4.393, "standard_error": 0.01}, "atoms_per_nm3": {"mean": 33.781, "standard_error": 0.07}, "mean_coordination": {"mean": 3.142, "standard_error": 0.005}, "formation_energy_ev_per_atom": {"mean": -0.001, "standard_error": 0.004}, "r2scan_gap_ev": {"mean": 0.441, "standard_error": 0.035}, "r2scan_gap_without_tail_states_ev": {"mean": 1.219, "standard_error": 0.041}, "hse06_gap_ev": {"mean": 0.689, "standard_error": 0.052}, "hse06_gap_without_tail_states_ev": {"mean": 1.564, "standard_error": 0.045}, "each_glass_density_g_per_cm3": [4.424, 4.346, 4.408, 4.414, 4.427, 4.35, 4.428, 4.397, 4.372, 4.443, 4.423, 4.367, 4.363, 4.436, 4.314, 4.381], "neighbours": {"Ge": {"Ge": {"number": 1.497, "distance_angstrom": 2.513}, "Sb": {"number": 0.228, "distance_angstrom": 2.737}, "Si": {"number": 0.615, "distance_angstrom": 2.417}, "S": {"number": 0.141, "distance_angstrom": 2.342}, "Te": {"number": 1.335, "distance_angstrom": 2.709}}, "Sb": {"Ge": {"number": 1.459, "distance_angstrom": 2.737}, "Sb": {"number": 0.369, "distance_angstrom": 2.956}, "Si": {"number": 0.463, "distance_angstrom": 2.638}, "S": {"number": 0.019, "distance_angstrom": 2.506}, "Te": {"number": 1.025, "distance_angstrom": 2.936}}, "Si": {"Ge": {"number": 0.984, "distance_angstrom": 2.417}, "Sb": {"number": 0.116, "distance_angstrom": 2.638}, "Si": {"number": 0.797, "distance_angstrom": 2.365}, "S": {"number": 0.989, "distance_angstrom": 2.155}, "Te": {"number": 1.119, "distance_angstrom": 2.549}}, "S": {"Ge": {"number": 0.374, "distance_angstrom": 2.342}, "Sb": {"number": 0.008, "distance_angstrom": 2.506}, "Si": {"number": 1.644, "distance_angstrom": 2.155}}, "Te": {"Ge": {"number": 1.379, "distance_angstrom": 2.709}, "Sb": {"number": 0.165, "distance_angstrom": 2.936}, "Si": {"number": 0.723, "distance_angstrom": 2.549}, "Te": {"number": 0.024, "distance_angstrom": 3.009}}}, "small_cells": {"asked": 6, "relaxed": 6, "with_hse06": 6, "whose_relaxation_ended_early": 0, "with_crystalline_order": 0}, "run_times": ["a learned potential's quench at 0.5 K/ps in LAMMPS, 4 melts to a run, 4 runs (400 atoms): 4,825 to 5,017 s each on 4 vCPUs (Intel Xeon).", "a learned potential's quench of 6 small cells in LAMMPS (81 atoms): 251 s on 4 vCPUs (AMD EPYC).", "r²SCAN-D3 relaxation, 6 runs (78 to 81 atoms): 132 to 422 s each on 16 vCPUs (AMD EPYC, Intel Xeon).", "r²SCAN-D3 single point, 6 runs (78 to 81 atoms): 6 to 15 s each on 16 vCPUs (AMD EPYC, Intel Xeon).", "HSE06 single point, 6 runs (78 to 81 atoms): 20 to 51 s each on 16 vCPUs (AMD EPYC, Intel Xeon)."]}